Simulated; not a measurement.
{"material": "amorphous B₀.₉Si₀.₁O₁.₁₃N₀.₂₈ on GaAs", "family": "amorphous insulators on silicon, germanium and other cubic channels", "design": {"channel": "GaAs", "host": "B", "guest": "Si", "share": 0.1, "nitrogen": 0.2}, "what": "one periodic stack of amorphous B₀.₉Si₀.₁O₁.₁₃N₀.₂₈ and GaAs(001), with two interfaces", "formula": "Ga48As40B64N22O89Si7", "method": "A stack is periodic, with two abrupt interfaces on GaAs(001), and has no native oxide, interlayer, hydrogen or fixed charge. Both of the channel's faces end in Ga. The insulator has just enough extra anions to take the electrons of the faces' cut bonds. The insulator was melted and quenched between the faces by the learned potential PET-MAD, with every mass set to 25 u, under restraints that keep the channel whole, its back bonds free of anions, the anions apart and the film unpolarised. Then r²SCAN relaxed it for up to about eight steps at one k-point, with the channel's inner planes held, and lined up the two sides by the potentials at their atoms. The insulator's edges are medians over 6 cells of the glass alone, which PET-MAD quenched and r²SCAN relaxed. They are from PBE0 with 1/ε∞ of exact exchange, in one snapshot of PET-MAD's zero-point and 300 K vibrations. The channel's edges are HSE06's at r²SCAN's lattice, with the valence edge raised as spin–orbit coupling raises r²SCAN's. The code is our DFT code, but for the channel's lattice and spin–orbit shift and the glass's ε∞, which are VASP's.", "check_against_measurements": {"summary": "This method failed its check, against internal photoemission from one group on 12 channels and photoemission from seven groups on silicon. Between channels, a change in the insulator's conduction edge over the channel's valence edge was 0.68 eV off (root mean square), where 0.5 was allowed and predicting no change gives 0.70. A change of insulator was 0.69 eV off for electrons, against 0.64, and 0.87 for holes, against 0.92. Without silica, both were about twice as far off as predicting no change. Against internal photoemission, the conduction edges of insulators other than silica lay 0.5 eV too low on silicon, on average, and 0.5 eV too high on germanium. Barriers for holes were 0.7 eV too high on average, and Al₂O₃'s and HfO₂'s on silicon 0.9 to 2.3 eV too high. Nine of the alloy channels weren't compared, SiGe among them. The channel's gap, which the barrier for electrons subtracts, is unchecked, as are the density, the permittivity and the bonds.", "properties": {}}, "caveats": ["The potential feels no long-range field, and it sets where the ions near the interface end up, and so the interface's dipole. Melting eight pairs again in r²SCAN moved their mean barriers by up to 0.7 eV, and the standard errors leave that out.", "A stack has a gap if r²SCAN gives it over 0.3 eV at its one k-point. The others are averaged in, and the mean is unsound if they are the majority.", "By our own rule, a cell is partly crystallised if its cations' strongest Bragg peak is over half a perfect crystal's. Glassy ones have 0.15 to 0.4 of it, and some lie between.", "The hybrid's gaps of these glasses can miss those of real films by about 2 eV either way. Silica's is 9.9 eV against a measured 8.9 (Afanas'ev and Stesmans, 2000)."], "this_stack": {"electron_barrier_ev": 4.774, "hole_barrier_ev": 2.463, "r2scan_gap_at_one_k_point_ev": 0.112}, "mean_of_all_stacks": {"electron_barrier_ev": 4.217, "hole_barrier_ev": 3.019, "percent_with_a_gap": 50.0}, "partly_crystallised": false, "strongest_bragg_peak_of_the_cations": 0.141, "mean_atom_of_the_channel_faces": {"bonds_to_insulator_anions": 2.062, "bonds_to_insulator_cations": 0.062, "bonds_along_the_face": 0.0, "share_with_under_four_bonds": 0.062}, "largest_force_left_ev_angstrom": 0.323, "quench_ps": 13.8, "structure_from_learned_potential": {"lattice_angstrom": [[11.336, 0.0, 0.0], [0.0, 11.336, 0.0], [0.0, 0.0, 35.018]], "sites_fractional": [["Ga", 0.0235, 0.0062, 0.405], ["Ga", 0.2323, 0.2355, 0.4012], ["Ga", 0.0485, 0.5321, 0.4115], ["Ga", 0.262, 0.7244, 0.3946], ["Ga", 0.421, 0.9764, 0.415], ["Ga", 0.7744, 0.2545, 0.4123], ["Ga", 0.5344, 0.5117, 0.3966], ["Ga", 0.7345, 0.7624, 0.4066], ["As", 0.1234, 0.3822, 0.3651], ["As", 0.3764, 0.1262, 0.3648], ["As", 0.1329, 0.8695, 0.3636], ["As", 0.3886, 0.6102, 0.3562], ["As", 0.6532, 0.3715, 0.3643], ["As", 0.8864, 0.1272, 0.3676], ["As", 0.6081, 0.8898, 0.369], ["As", 0.8861, 0.6367, 0.3718], ["Ga", 0.9991, 0.2524, 0.3241], ["Ga", 0.2531, 0.0008, 0.3232], ["Ga", 0.9995, 0.7513, 0.3244], ["Ga", 0.2482, 0.4941, 0.3213], ["Ga", 0.5105, 0.2548, 0.3247], ["Ga", 0.7473, 0.0016, 0.3273], ["Ga", 0.5081, 0.7589, 0.3233], ["Ga", 0.7632, 0.508, 0.325], ["As", 0.125, 0.125, 0.2833], ["As", 0.375, 0.375, 0.2833], ["As", 0.125, 0.625, 0.2833], ["As", 0.375, 0.875, 0.2833], ["As", 0.625, 0.125, 0.2833], ["As", 0.875, 0.375, 0.2833], ["As", 0.625, 0.625, 0.2833], ["As", 0.875, 0.875, 0.2833], ["Ga", 0.0, 0.0, 0.2428], ["Ga", 0.25, 0.25, 0.2428], ["Ga", 0.0, 0.5, 0.2428], ["Ga", 0.25, 0.75, 0.2428], ["Ga", 0.5, 0.0, 0.2428], ["Ga", 0.75, 0.25, 0.2428], ["Ga", 0.5, 0.5, 0.2428], ["Ga", 0.75, 0.75, 0.2428], ["As", 0.125, 0.375, 0.2023], ["As", 0.375, 0.125, 0.2023], ["As", 0.125, 0.875, 0.2023], ["As", 0.375, 0.625, 0.2023], ["As", 0.625, 0.375, 0.2023], ["As", 0.875, 0.125, 0.2023], ["As", 0.625, 0.875, 0.2023], ["As", 0.875, 0.625, 0.2023], ["Ga", 0.0, 0.25, 0.1619], ["Ga", 0.25, 0.0, 0.1619], ["Ga", 0.0, 0.75, 0.1619], ["Ga", 0.25, 0.5, 0.1619], ["Ga", 0.5, 0.25, 0.1619], ["Ga", 0.75, 0.0, 0.1619], ["Ga", 0.5, 0.75, 0.1619], ["Ga", 0.75, 0.5, 0.1619], ["As", 0.125, 0.125, 0.1214], ["As", 0.375, 0.375, 0.1214], ["As", 0.125, 0.625, 0.1214], ["As", 0.375, 0.875, 0.1214], ["As", 0.625, 0.125, 0.1214], ["As", 0.875, 0.375, 0.1214], ["As", 0.625, 0.625, 0.1214], ["As", 0.875, 0.875, 0.1214], ["Ga", 0.0034, 0.9923, 0.0827], ["Ga", 0.2521, 0.2509, 0.0824], ["Ga", 0.0, 0.4961, 0.0818], ["Ga", 0.2592, 0.7424, 0.0823], ["Ga", 0.5046, 0.9929, 0.0829], ["Ga", 0.7519, 0.253, 0.0811], ["Ga", 0.5019, 0.4985, 0.0787], ["Ga", 0.7455, 0.751, 0.0787], ["As", 0.1327, 0.3771, 0.0415], ["As", 0.3794, 0.1237, 0.0451], ["As", 0.13, 0.8632, 0.0452], ["As", 0.3767, 0.6274, 0.037], ["As", 0.6272, 0.3704, 0.0379], ["As", 0.8735, 0.1149, 0.0443], ["As", 0.6262, 0.886, 0.0397], ["As", 0.8747, 0.615, 0.0428], ["Ga", 0.023, 0.2218, 0.012], ["Ga", 0.2536, 0.9944, 0.0099], ["Ga", 0.0202, 0.7246, 0.0063], ["Ga", 0.2339, 0.5157, 0.9983], ["Ga", 0.5582, 0.1805, 0.0118], ["Ga", 0.7326, 0.062, 0.9935], ["Ga", 0.4899, 0.7738, 0.9986], ["Ga", 0.7372, 0.5136, 0.9986], ["B", 0.656, 0.2405, 0.9376], ["N", 0.8295, 0.8671, 0.7898], ["B", 0.7207, 0.9377, 0.5151], ["B", 0.2334, 0.6408, 0.4719], ["O", 0.6132, 0.9792, 0.6191], ["Si", 0.2888, 0.5516, 0.5409], ["B", 0.6345, 0.7609, 0.8494], ["O", 0.0719, 0.2562, 0.6307], ["B", 0.3117, 0.8431, 0.4563], ["B", 0.9438, 0.1405, 0.8658], ["B", 0.9962, 0.298, 0.6047], ["O", 0.5745, 0.3677, 0.6787], ["O", 0.3466, 0.6313, 0.9291], ["O", 0.0148, 0.4554, 0.455], ["O", 0.6238, 0.6448, 0.4234], ["N", 0.1572, 0.0896, 0.4945], ["O", 0.4268, 0.529, 0.55], ["B", 0.6792, 0.0646, 0.6375], ["B", 0.924, 0.9265, 0.7912], ["O", 0.044, 0.4461, 0.7905], ["O", 0.5086, 0.458, 0.9428], ["O", 0.1231, 0.6938, 0.814], ["B", 0.84, 0.2325, 0.5581], ["B", 0.7868, 0.4021, 0.7295], ["B", 0.0274, 0.5454, 0.9585], ["B", 0.7151, 0.826, 0.7871], ["B", 0.1341, 0.9989, 0.806], ["B", 0.9356, 0.9295, 0.5311], ["O", 0.0155, 0.4628, 0.8576], ["O", 0.3589, 0.8675, 0.6006], ["O", 0.5449, 0.1945, 0.9544], ["B", 0.5325, 0.5311, 0.5686], ["B", 0.0374, 0.8441, 0.6293], ["O", 0.8223, 0.4727, 0.5753], ["O", 0.1243, 0.825, 0.6028], ["O", 0.3696, 0.0839, 0.9496], ["N", 0.1065, 0.6066, 0.9799], ["O", 0.712, 0.7987, 0.6363], ["O", 0.6849, 0.2409, 0.4995], ["O", 0.1822, 0.632, 0.4347], ["B", 0.6274, 0.8598, 0.6171], ["B", 0.2636, 0.701, 0.9166], ["N", 0.6353, 0.0364, 0.5129], ["O", 0.78, 0.8453, 0.4486], ["O", 0.7567, 0.9534, 0.9567], ["O", 0.3777, 0.7997, 0.4249], ["B", 0.9988, 0.9662, 0.9043], ["N", 0.3815, 0.583, 0.647], ["O", 0.6421, 0.3223, 0.9106], ["Si", 0.5469, 0.801, 0.5062], ["B", 0.4998, 0.5658, 0.6412], ["O", 0.9861, 0.6078, 0.5745], ["O", 0.6754, 0.8302, 0.5241], ["O", 0.1508, 0.1044, 0.4253], ["B", 0.7404, 0.5606, 0.5658], ["O", 0.246, 0.5456, 0.4955], ["O", 0.7015, 0.66, 0.8493], ["O", 0.773, 0.2829, 0.724], ["O", 0.3023, 0.101, 0.8656], ["O", 0.4614, 0.7072, 0.7422], ["B", 0.8349, 0.4906, 0.923], ["B", 0.9376, 0.5002, 0.5789], ["O", 0.2054, 0.4667, 0.5656], ["O", 0.5697, 0.7987, 0.8798], ["O", 0.7643, 0.7272, 0.9381], ["N", 0.9387, 0.1916, 0.8305], ["O", 0.5372, 0.3024, 0.4422], ["O", 0.749, 0.1526, 0.5574], ["N", 0.2775, 0.7563, 0.4849], ["B", 0.273, 0.555, 0.6413], ["B", 0.3374, 0.2119, 0.8769], ["O", 0.0212, 0.0095, 0.541], ["B", 0.8653, 0.9132, 0.4646], ["B", 0.796, 0.2895, 0.4935], ["O", 0.3517, 0.4541, 0.8832], ["O", 0.07, 0.9904, 0.9367], ["B", 0.8239, 0.8198, 0.6489], ["O", 0.916, 0.8806, 0.9067], ["Si", 0.3771, 0.4856, 0.9272], ["O", 0.1861, 0.7714, 0.9081], ["B", 0.0643, 0.0852, 0.9583], ["O", 0.8418, 0.8705, 0.6843], ["O", 0.9662, 0.2531, 0.6885], ["O", 0.0197, 0.4145, 0.5914], ["N", 0.7594, 0.1971, 0.9556], ["N", 0.5519, 0.768, 0.9489], ["O", 0.9331, 0.8277, 0.9802], ["O", 0.552, 0.7968, 0.5945], ["B", 0.1315, 0.0204, 0.653], ["O", 0.5239, 0.9039, 0.4731], ["O", 0.6369, 0.8285, 0.8175], ["B", 0.8291, 0.99, 0.6827], ["B", 0.2452, 0.1642, 0.836], ["B", 0.0871, 0.4637, 0.826], ["O", 0.4461, 0.9213, 0.9161], ["N", 0.8422, 0.9573, 0.5045], ["B", 0.2181, 0.6225, 0.8272], ["B", 0.5571, 0.6099, 0.4553], ["N", 0.8183, 0.5083, 0.8827], ["Si", 0.9041, 0.7264, 0.5799], ["B", 0.1456, 0.4758, 0.5991], ["O", 0.6526, 0.6511, 0.992], ["B", 0.2062, 0.7838, 0.8203], ["O", 0.0573, 0.9256, 0.6578], ["B", 0.3023, 0.3183, 0.4812], ["B", 0.9668, 0.349, 0.4614], ["O", 0.2236, 0.9693, 0.5497], ["B", 0.3904, 0.9633, 0.9469], ["O", 0.1876, 0.1117, 0.8078], ["B", 0.6257, 0.4778, 0.6876], ["N", 0.2781, 0.2859, 0.8495], ["B", 0.9238, 0.4498, 0.7852], ["O", 0.6063, 0.5227, 0.889], ["B", 0.4796, 0.3883, 0.463], ["O", 0.4102, 0.24, 0.906], ["B", 0.7053, 0.5633, 0.8722], ["B", 0.3203, 0.761, 0.5242], ["O", 0.9048, 0.2365, 0.591], ["O", 0.9379, 0.8206, 0.5478], ["O", 0.2153, 0.2905, 0.507], ["B", 0.9679, 0.1375, 0.7967], ["B", 0.2014, 0.0494, 0.4586], ["O", 0.8485, 0.0589, 0.7138], ["N", 0.4943, 0.5041, 0.4486], ["O", 0.851, 0.4721, 0.8157], ["O", 0.5492, 0.6735, 0.4877], ["B", 0.0521, 0.2082, 0.6663], ["B", 0.2816, 0.4138, 0.8539], ["O", 0.7305, 0.4784, 0.9454], ["B", 0.6857, 0.1467, 0.524], ["B", 0.6065, 0.2696, 0.6631], ["B", 0.4403, 0.1708, 0.9353], ["N", 0.9237, 0.7878, 0.6247], ["Si", 0.2292, 0.9194, 0.5934], ["O", 0.1361, 0.1038, 0.9896], ["B", 0.6115, 0.4425, 0.9196], ["B", 0.561, 0.7446, 0.747], ["O", 0.4948, 0.1037, 0.4622], ["O", 0.772, 0.6739, 0.5731], ["O", 0.977, 0.1752, 0.958], ["O", 0.9579, 0.1933, 0.7618], ["B", 0.5698, 0.1878, 0.4447], ["N", 0.8397, 0.323, 0.4574], ["O", 0.6374, 0.5302, 0.5482], ["N", 0.1618, 0.518, 0.6348], ["O", 0.9713, 0.94, 0.4489], ["N", 0.4312, 0.8118, 0.5371], ["O", 0.2868, 0.308, 0.4431], ["O", 0.3011, 0.7123, 0.8334], ["O", 0.7947, 0.0368, 0.648], ["O", 0.4103, 0.3569, 0.494], ["O", 0.1999, 0.9016, 0.8157], ["B", 0.4476, 0.827, 0.5781], ["N", 0.0143, 0.0066, 0.7944], ["B", 0.6591, 0.7107, 0.9574], ["O", 0.8798, 0.187, 0.8973], ["O", 0.8671, 0.2969, 0.5263], ["O", 0.2632, 0.6906, 0.5505], ["B", 0.8964, 0.4782, 0.8521], ["Si", 0.8873, 0.194, 0.7226], ["O", 0.6684, 0.7855, 0.7525], ["B", 0.8675, 0.1881, 0.9349], ["O", 0.7137, 0.4843, 0.7139], ["O", 0.8811, 0.4425, 0.7494], ["O", 0.2111, 0.0263, 0.624], ["N", 0.6299, 0.1719, 0.6476], ["B", 0.13, 0.2171, 0.4921], ["Si", 0.8433, 0.8465, 0.9457], ["O", 0.5514, 0.5319, 0.6069], ["O", 0.5836, 0.5739, 0.6707], ["O", 0.032, 0.2539, 0.4742], ["B", 0.5241, 0.8261, 0.9141], ["B", 0.1361, 0.0211, 0.5285], ["O", 0.6643, 0.144, 0.4271], ["N", 0.2109, 0.4978, 0.8328], ["O", 0.3536, 0.8997, 0.9785], ["O", 0.1154, 0.1122, 0.6777], ["N", 0.941, 0.4888, 0.9436], ["O", 0.0118, 0.0395, 0.8746], ["B", 0.5514, 0.0179, 0.4833], ["O", 0.2878, 0.4291, 0.9582], ["N", 0.2901, 0.9636, 0.4519]]}, "structure_after_r2scan": {"lattice_angstrom": [[11.336, 0.0, 0.0], [0.0, 11.336, 0.0], [0.0, 0.0, 35.018]], "sites_fractional": [["Ga", 0.0153, 0.0067, 0.4045], ["Ga", 0.2198, 0.2377, 0.4001], ["Ga", 0.0394, 0.5277, 0.4106], ["Ga", 0.2505, 0.7219, 0.3935], ["Ga", 0.3992, 0.9781, 0.4132], ["Ga", 0.762, 0.2552, 0.4085], ["Ga", 0.5306, 0.5098, 0.395], ["Ga", 0.7203, 0.7598, 0.4055], ["As", 0.1154, 0.3829, 0.3629], ["As", 0.3653, 0.1272, 0.3639], ["As", 0.125, 0.8696, 0.3632], ["As", 0.383, 0.6097, 0.3564], ["As", 0.6472, 0.3726, 0.3615], ["As", 0.8802, 0.1259, 0.3664], ["As", 0.599, 0.8895, 0.3676], ["As", 0.8787, 0.6357, 0.3719], ["Ga", 0.9956, 0.2492, 0.3234], ["Ga", 0.2485, 0.998, 0.3229], ["Ga", 0.9949, 0.7484, 0.3244], ["Ga", 0.2459, 0.4922, 0.321], ["Ga", 0.505, 0.2513, 0.3247], ["Ga", 0.7435, 0.9974, 0.327], ["Ga", 0.5048, 0.7563, 0.3231], ["Ga", 0.7629, 0.5091, 0.3245], ["As", 0.125, 0.125, 0.2833], ["As", 0.375, 0.375, 0.2833], ["As", 0.125, 0.625, 0.2833], ["As", 0.375, 0.875, 0.2833], ["As", 0.625, 0.125, 0.2833], ["As", 0.875, 0.375, 0.2833], ["As", 0.625, 0.625, 0.2833], ["As", 0.875, 0.875, 0.2833], ["Ga", 0.0, 0.0, 0.2428], ["Ga", 0.25, 0.25, 0.2428], ["Ga", 0.0, 0.5, 0.2428], ["Ga", 0.25, 0.75, 0.2428], ["Ga", 0.5, 0.0, 0.2428], ["Ga", 0.75, 0.25, 0.2428], ["Ga", 0.5, 0.5, 0.2428], ["Ga", 0.75, 0.75, 0.2428], ["As", 0.125, 0.375, 0.2023], ["As", 0.375, 0.125, 0.2023], ["As", 0.125, 0.875, 0.2023], ["As", 0.375, 0.625, 0.2023], ["As", 0.625, 0.375, 0.2023], ["As", 0.875, 0.125, 0.2023], ["As", 0.625, 0.875, 0.2023], ["As", 0.875, 0.625, 0.2023], ["Ga", 0.0, 0.25, 0.1619], ["Ga", 0.25, 0.0, 0.1619], ["Ga", 0.0, 0.75, 0.1619], ["Ga", 0.25, 0.5, 0.1619], ["Ga", 0.5, 0.25, 0.1619], ["Ga", 0.75, 0.0, 0.1619], ["Ga", 0.5, 0.75, 0.1619], ["Ga", 0.75, 0.5, 0.1619], ["As", 0.125, 0.125, 0.1214], ["As", 0.375, 0.375, 0.1214], ["As", 0.125, 0.625, 0.1214], ["As", 0.375, 0.875, 0.1214], ["As", 0.625, 0.125, 0.1214], ["As", 0.875, 0.375, 0.1214], ["As", 0.625, 0.625, 0.1214], ["As", 0.875, 0.875, 0.1214], ["Ga", 0.0004, 0.995, 0.0821], ["Ga", 0.2455, 0.256, 0.0826], ["Ga", 0.9979, 0.4992, 0.0823], ["Ga", 0.2575, 0.7446, 0.0817], ["Ga", 0.5012, 0.9998, 0.0815], ["Ga", 0.7501, 0.2509, 0.081], ["Ga", 0.5003, 0.503, 0.0781], ["Ga", 0.7427, 0.7588, 0.0784], ["As", 0.125, 0.3785, 0.0402], ["As", 0.3664, 0.1259, 0.0434], ["As", 0.1293, 0.869, 0.044], ["As", 0.3725, 0.6296, 0.0354], ["As", 0.6406, 0.3838, 0.0369], ["As", 0.8662, 0.1124, 0.0423], ["As", 0.6205, 0.8975, 0.0352], ["As", 0.8722, 0.6218, 0.0446], ["Ga", 0.015, 0.2217, 0.0105], ["Ga", 0.2418, 0.9997, 0.0044], ["Ga", 0.0136, 0.7324, 0.007], ["Ga", 0.223, 0.5205, 0.9972], ["Ga", 0.5136, 0.2373, 0.0111], ["Ga", 0.7358, 0.0463, 0.9886], ["Ga", 0.4794, 0.7793, 0.9957], ["Ga", 0.7624, 0.5204, 0.9926], ["B", 0.6313, 0.2382, 0.9381], ["N", 0.8506, 0.8849, 0.7842], ["B", 0.7032, 0.9297, 0.5116], ["B", 0.2174, 0.6408, 0.471], ["O", 0.5786, 0.013, 0.6211], ["Si", 0.2513, 0.5562, 0.542], ["B", 0.6505, 0.7748, 0.8511], ["O", 0.0315, 0.2574, 0.6265], ["B", 0.2952, 0.8436, 0.4552], ["B", 0.9162, 0.1562, 0.8653], ["B", 0.9538, 0.3073, 0.603], ["O", 0.5366, 0.3873, 0.6918], ["O", 0.3401, 0.6446, 0.9363], ["O", 0.0046, 0.4429, 0.4519], ["O", 0.6114, 0.6433, 0.4235], ["N", 0.1418, 0.0908, 0.4944], ["O", 0.3843, 0.5246, 0.5544], ["B", 0.6371, 0.0995, 0.642], ["B", 0.9355, 0.9567, 0.7881], ["O", 0.0352, 0.4965, 0.788], ["O", 0.4972, 0.4655, 0.9415], ["O", 0.1237, 0.7326, 0.8101], ["B", 0.8017, 0.2457, 0.5541], ["B", 0.7702, 0.4407, 0.7309], ["B", 0.0053, 0.5501, 0.9611], ["B", 0.7432, 0.8302, 0.7899], ["B", 0.14, 0.0373, 0.8022], ["B", 0.9105, 0.9313, 0.5317], ["O", 0.0132, 0.4905, 0.856], ["O", 0.3284, 0.862, 0.6004], ["O", 0.5179, 0.1983, 0.9571], ["B", 0.4849, 0.5378, 0.576], ["B", 0.0048, 0.8692, 0.6317], ["O", 0.7776, 0.4885, 0.581], ["O", 0.0905, 0.8389, 0.6054], ["O", 0.3467, 0.0842, 0.9459], ["N", 0.092, 0.6098, 0.9782], ["O", 0.6796, 0.8362, 0.6406], ["O", 0.6573, 0.2355, 0.4919], ["O", 0.1698, 0.6299, 0.4331], ["B", 0.5966, 0.8944, 0.6199], ["B", 0.2657, 0.7204, 0.9218], ["N", 0.6201, 0.029, 0.5067], ["O", 0.7661, 0.8498, 0.4452], ["O", 0.7671, 0.9556, 0.9477], ["O", 0.3615, 0.8027, 0.4228], ["B", 0.9722, 0.9665, 0.8988], ["N", 0.3333, 0.6089, 0.6556], ["O", 0.6172, 0.3152, 0.9103], ["Si", 0.526, 0.7918, 0.5069], ["B", 0.449, 0.579, 0.649], ["O", 0.9424, 0.6235, 0.5811], ["O", 0.6577, 0.8235, 0.5216], ["O", 0.136, 0.1106, 0.4252], ["B", 0.696, 0.5791, 0.5741], ["O", 0.2234, 0.5467, 0.4952], ["O", 0.6944, 0.6627, 0.8493], ["O", 0.7635, 0.3213, 0.7248], ["O", 0.2497, 0.1389, 0.8707], ["O", 0.4936, 0.6601, 0.7613], ["B", 0.817, 0.4912, 0.9223], ["B", 0.893, 0.5161, 0.5843], ["O", 0.1542, 0.478, 0.5636], ["O", 0.5859, 0.8187, 0.8809], ["O", 0.7648, 0.7222, 0.937], ["N", 0.9379, 0.2174, 0.8323], ["O", 0.506, 0.2885, 0.4356], ["O", 0.7234, 0.154, 0.5507], ["N", 0.2632, 0.7555, 0.4834], ["B", 0.2335, 0.5644, 0.6449], ["B", 0.2995, 0.2446, 0.8812], ["O", 0.0015, 0.007, 0.5391], ["B", 0.8531, 0.913, 0.4625], ["B", 0.764, 0.2968, 0.4892], ["O", 0.339, 0.4903, 0.8831], ["O", 0.0504, 0.0088, 0.9272], ["B", 0.7916, 0.8543, 0.6536], ["O", 0.9252, 0.8567, 0.9035], ["Si", 0.3667, 0.4997, 0.9277], ["O", 0.199, 0.7977, 0.9109], ["B", 0.0442, 0.0921, 0.9532], ["O", 0.8119, 0.9106, 0.6876], ["O", 0.9572, 0.2812, 0.6889], ["O", 0.9757, 0.4269, 0.593], ["N", 0.7335, 0.1901, 0.9556], ["N", 0.5561, 0.7723, 0.9486], ["O", 0.9285, 0.8334, 0.9793], ["O", 0.5313, 0.8284, 0.5948], ["B", 0.1128, 0.0435, 0.6519], ["O", 0.5016, 0.8897, 0.4724], ["O", 0.6752, 0.8498, 0.8222], ["B", 0.7985, 0.03, 0.6861], ["B", 0.2234, 0.204, 0.8368], ["B", 0.0819, 0.5034, 0.8236], ["O", 0.4582, 0.9348, 0.9167], ["N", 0.8256, 0.951, 0.5018], ["B", 0.2172, 0.6598, 0.8243], ["B", 0.544, 0.6028, 0.4553], ["N", 0.8124, 0.5132, 0.8826], ["Si", 0.863, 0.7439, 0.5872], ["B", 0.1048, 0.4824, 0.5991], ["O", 0.6584, 0.6468, 0.9909], ["B", 0.2087, 0.8202, 0.8163], ["O", 0.026, 0.96, 0.6567], ["B", 0.2822, 0.3235, 0.4786], ["B", 0.9457, 0.3446, 0.4612], ["O", 0.2018, 0.9683, 0.5499], ["B", 0.3873, 0.9681, 0.9451], ["O", 0.1937, 0.1501, 0.8045], ["B", 0.5877, 0.5003, 0.6954], ["N", 0.2597, 0.3225, 0.8512], ["B", 0.9147, 0.4893, 0.7838], ["O", 0.5967, 0.5157, 0.8852], ["B", 0.4625, 0.3777, 0.4593], ["O", 0.3779, 0.2612, 0.9106], ["B", 0.6962, 0.5634, 0.8712], ["B", 0.2985, 0.7617, 0.5238], ["O", 0.8638, 0.2487, 0.5872], ["O", 0.8953, 0.834, 0.5538], ["O", 0.1942, 0.294, 0.5037], ["B", 0.9649, 0.171, 0.7969], ["B", 0.1847, 0.0512, 0.4587], ["O", 0.8324, 0.0982, 0.7161], ["N", 0.4914, 0.4927, 0.4465], ["O", 0.844, 0.4915, 0.8156], ["O", 0.5285, 0.6642, 0.4877], ["B", 0.0334, 0.228, 0.6649], ["B", 0.2705, 0.4505, 0.8533], ["O", 0.7095, 0.4723, 0.9414], ["B", 0.6638, 0.1424, 0.5171], ["B", 0.5629, 0.2943, 0.672], ["B", 0.4113, 0.1807, 0.9361], ["N", 0.8896, 0.8137, 0.6299], ["Si", 0.2026, 0.9229, 0.5946], ["O", 0.1212, 0.1058, 0.9838], ["B", 0.599, 0.4422, 0.918], ["B", 0.5909, 0.7053, 0.7621], ["O", 0.484, 0.0845, 0.4538], ["O", 0.7301, 0.691, 0.5821], ["O", 0.9535, 0.1777, 0.9572], ["O", 0.9471, 0.2331, 0.7635], ["B", 0.5535, 0.1792, 0.4379], ["N", 0.819, 0.3247, 0.4542], ["O", 0.5913, 0.5519, 0.5571], ["N", 0.1299, 0.5172, 0.6345], ["O", 0.9611, 0.9357, 0.4469], ["N", 0.4107, 0.8066, 0.5378], ["O", 0.2632, 0.3252, 0.4402], ["O", 0.3018, 0.7486, 0.8302], ["O", 0.7531, 0.0778, 0.6531], ["O", 0.3943, 0.3501, 0.4907], ["O", 0.2057, 0.9382, 0.8103], ["B", 0.4234, 0.8345, 0.5785], ["N", 0.0187, 0.0451, 0.7919], ["B", 0.6606, 0.7101, 0.9576], ["O", 0.8592, 0.2071, 0.8977], ["O", 0.8212, 0.3194, 0.5238], ["O", 0.2312, 0.6971, 0.549], ["B", 0.893, 0.4953, 0.8515], ["Si", 0.8763, 0.2317, 0.7241], ["O", 0.6955, 0.755, 0.7621], ["B", 0.8444, 0.1925, 0.9348], ["O", 0.6869, 0.516, 0.7168], ["O", 0.8666, 0.4871, 0.7486], ["O", 0.1942, 0.0353, 0.6234], ["N", 0.5803, 0.2047, 0.6509], ["B", 0.1078, 0.2171, 0.4923], ["Si", 0.8473, 0.8388, 0.9419], ["O", 0.4939, 0.5357, 0.6143], ["O", 0.5384, 0.5893, 0.6765], ["O", 0.0016, 0.2492, 0.4785], ["B", 0.5359, 0.8384, 0.9147], ["B", 0.1168, 0.02, 0.528], ["O", 0.6498, 0.1434, 0.4195], ["N", 0.2061, 0.5352, 0.8302], ["O", 0.3515, 0.9028, 0.9765], ["O", 0.1074, 0.1396, 0.6755], ["N", 0.9057, 0.4953, 0.9523], ["O", 0.9412, 0.0357, 0.8699], ["B", 0.5354, 0.0035, 0.4785], ["O", 0.2758, 0.4355, 0.9567], ["N", 0.2688, 0.9628, 0.4499]]}, "definitions": "The barrier for holes is the channel's valence edge less the insulator's, and that for electrons is the insulator's conduction edge less the channel's. By our own rule, the glass's valence edge passes over one filled level for every 20 anions, which in oxides usually puts it 0.2 to 0.7 eV under the highest, and with nitrogen can put it further. Its conduction edge passes over up to as many empty levels that are spread over fewer than ten atoms.", "run_times": ["r²SCAN and HSE06 on the channel's crystal in our DFT code (8 atoms): 46 s on 16 vCPUs (Intel Xeon).", "melt, quench and vibrations of the glass with PET-MAD, 6 runs (135 atoms): 2,641 to 3,472 s each on 4 vCPUs (AMD EPYC).", "r²SCAN relaxation of the glass in our DFT code, 6 runs (135 atoms): 165 to 1,477 s each on 16 vCPUs (AMD EPYC, Intel Xeon).", "levels of the glass in our DFT code, once with HSE06 and twice with dielectric-dependent PBE0, 6 runs (135 atoms): 257 to 889 s each on 16 vCPUs (AMD EPYC, Intel Xeon).", "melt and quench of the insulator on the channel with PET-MAD, 10 runs (270 atoms): 627 to 1,609 s each on 16 vCPUs (AMD EPYC, Intel Xeon).", "r²SCAN relaxation of the stack in our DFT code, 10 runs (270 atoms): 295 to 1,028 s each on 16 vCPUs (AMD EPYC, Intel Xeon)."]}